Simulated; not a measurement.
{"formula": "Ce2O2Te", "space_group": "I4/mmm", "property": "orbital make-up of the electronic states", "method": {"name": "r²SCAN, with Löwdin's projections of the states", "program": "our DFT code", "known_error": "In our tests on 61 crystals, our DFT code and VASP agreed within 0.05 eV on a centre and 1 point on a share nine times in ten, but another choice of orbitals often changes a share by 10 to 60% of itself, and typically moves a centre by 0.1 eV, or by 0.3 for an early metal's d and 0.7 for a metal's p."}, "notes": ["Our DFT code projects the states on free atoms' orbitals, made orthogonal by Löwdin's method, and our own script averages over energy, so counts and shares are approximate.", "A shell's centre is the mean energy of the middle 80% of its filled states, over all its element's atoms, and its marks are the means around their 10% and 90% points. Its count includes its share of the bonds, so a formally empty shell has one too.", "What a shell has below the lowest energy that is counted, as in the 2s bands of N, O and F, is left out, so its count can be short.", "Energies are from the valence-band top, and states are counted down to −12 eV, or −17 for Te 5s. A shell may have gaps between its marks, so its centre is a mean and needn't be a level. Weight in a distant band can pull a mark far out, and the centre too.", "The shares of the highest filled and the lowest empty state are means over any states that are degenerate with them. Those within 0.3 eV can differ, since a flatter band nearby can outweigh that state.", "The rest of the states lies in shells that aren't named, such as most elements' outer s, or in no orbital, as between the atoms. Most metals' empty p shells aren't projected on, so their neighbours' counts and shares take in part of that weight.", "The d shell of Ce is wide enough to take in part of the neighbours' states, so its weight in the filled states can be too high.", "These states are calculated without spin–orbit coupling, which would split Ce 4f and Te 5p.", "The remaining notes are on the crystal's structure and ground state.", "r²SCAN leaves the 4f electron of trivalent Ce at the Fermi level, which can make an insulator a metal. A partly filled 4f shell has several states in r²SCAN, and a calculation can end in one that is up to 0.1 eV per atom above the lowest.", "Beside the open 4f shell of trivalent Ce, Eu or Yb, the gap in r²SCAN usually opens at the 4f levels, and was 4 to 8 times too narrow in our tests on five oxides.", "r²SCAN can choose the wrong magnetic order, or give one to a crystal that really has none."], "caution": "The crystal's structure or ground state is in some doubt; see the notes after the results.", "values": {"filled_shells": {"Ce 5d": {"electrons_per_atom": 1.4, "centre_eV": -4.91, "lower_mark_eV": -7.2, "upper_mark_eV": -2.6}, "Ce 4f": {"electrons_per_atom": 1.2, "centre_eV": -0.69, "lower_mark_eV": -4.3, "upper_mark_eV": -0.2}, "O 2p": {"electrons_per_atom": 4.7, "centre_eV": -5.0, "lower_mark_eV": -5.7, "upper_mark_eV": -3.9}, "Te 5s": {"electrons_per_atom": 1.7, "centre_eV": -11.48, "lower_mark_eV": -11.7, "upper_mark_eV": -10.9}, "Te 5p": {"electrons_per_atom": 4.7, "centre_eV": -2.98, "lower_mark_eV": -4.3, "upper_mark_eV": -1.9}}, "shares_within_0.3_eV_of_the_valence_band_top_percent": {"Ce 4f": 95, "Ce 5d": 2, "O 2p": 1, "Te 5p": 1, "the rest": 1}, "shares_within_0.3_eV_of_the_conduction_band_bottom_percent": {"Ce 4f": 85, "Ce 5d": 12, "Te 5p": 1, "the rest": 2}, "shares_of_the_highest_filled_state_percent": {"Ce 4f": 90, "O 2p": 5, "Te 5p": 4, "Ce 5d": 1}, "shares_of_the_lowest_empty_state_percent": {"Ce 4f": 72, "Ce 5d": 23, "the rest": 5}, "other_spins_edge_below_the_valence_band_top_eV": 1.51, "other_spins_edge_above_the_conduction_band_bottom_eV": 0.56, "top_and_bottom_have_opposite_spins": false}, "structure": {"cell": {"a": 4.079, "c": 12.968}, "sites": [["Ce", "4e", 0, 0, 0.3414], ["O", "4d", 0, 0.5, 0.25], ["Te", "2a", 0, 0, 0]], "relaxed_in": "r²SCAN", "starting_structure": "a measured one from the Crystallography Open Database"}, "ground_state": {"method": "r²SCAN", "program": "our DFT code", "energy_above_hull_meV_per_atom": 0, "magnetic_order": "ferromagnetic", "kind_of_order_is_decided_in_this_method": false}, "notes_on_the_results": {"notes": ["The remaining notes are on the crystal's structure and ground state.", "A distortion to a lower symmetry strains the crystal by up to 0.6% and shifts atoms by up to 0.03 Å, which is averaged out in the structure that is given."]}, "run_times": {"this_property": ["Our DFT code, r²SCAN single point with density of states (10 atoms, 256 k-points, 1,372-point k-mesh for the density of states, spin-polarised): 2.1 min on 16 vCPUs (AMD EPYC)."]}}